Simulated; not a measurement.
{"material": "amorphous Zn₇₄Hf₂₆ oxide", "family": "amorphous oxide semiconductors", "design": {"base": "Zn", "second": "Hf", "second_percent": 26, "third": null, "third_percent": 0, "fourth": null, "fourth_percent": 0}, "nominal_atomic_percent": {"Hf": 11.5, "O": 55.75, "Zn": 32.74}, "method": "One cell of this glass, which learned potentials quenched from the melt and DFT then relaxed. One cell's values scatter about the glass's. Springs kept the hot anions from pairing. So fast a quench leaves more disorder than a real glass has, and the composition may really crystallise or unmix. VASP then calculated the cells in r²SCAN+rVV10 at one k-point, without spin. A cell counts as relaxed if no force is over 0.15 eV/Å. A learned potential proposes how the ions follow a strain or a field, and directions in which it slides are pinned. That can leave one cell's modulus a fifth too high. The moduli are Voigt's averages, an upper bound. Neighbours are counted within 1.32 times the cation's usual distance to its three nearest anions, and their means are over the cations. The mean bond length averages each kind of bond's median. The formation energy is from the elements' crystals and molecules, whose runs had their own cutoff and k-meshes, with no correction. The electrons' responses are plain r²SCAN's. ε∞ is from our DFT code, by perturbation theory on a 3×3×3 mesh, with the cells as VASP had relaxed them. The ions' part of κ is VASP's, with Born charges from a finite field at one k-point. The spectrum is VASP's, of independent electrons on a 3×3×3 mesh, with the empty bands raised by HSE06's shift. Tauc's line is fitted where α is 30,000 to 200,000 per cm, and no gap is given where it ends well below the cells' lowest transitions. The index is at 633 nm, from our DFT code's ε∞, with that spectrum's dispersion.", "check_against_measurements": {"summary": "Against measurements on dense films and bulk glasses of oxides and oxynitrides, this method's mean error, and its root-mean-square error in a change, were: density 1% low and 5% (45 cases); Young's modulus 18% low and 21% (29 cases); index 1% high and 3% (34 cases); dielectric constant κ 3% low and 37% (76 cases); Tauc gap 13% low and 23% (31 cases, and 1 with no value). Over amorphous materials of all sorts, they were 1% high and 2% for 50 bond lengths, and 1% high and 13% for 53 coordination numbers. No formation energy or thermal conductivity was compared. Those cases had ε∞ from VASP's finite field at one k-point, so the index and κ with our DFT code's ε∞ haven't been compared with measurements.", "properties": {"density": {"bar": "met", "least_change_taken_as_resolved": "12%"}, "Young's modulus": {"bar": "missed, with an error in a change of 21% (23% among films), against a bar of 11% and 64% for predicting no change", "least_change_taken_as_resolved": "26%"}, "refractive index": {"bar": "missed, with an error in a change of 4.1% among films, against a bar of 3.5% and 19% for predicting no change", "least_change_taken_as_resolved": "7%"}, "dielectric constant κ": {"bar": "missed, with an error in a change of 37% (45% among films), against a bar of 15% and 90% for predicting no change", "least_change_taken_as_resolved": "57%"}, "mean bond length": {"bar": "missed, with an error in a change of 2.7% among films, against a bar of 2% and 22% for predicting no change", "least_change_taken_as_resolved": "4%"}, "mean coordination number": {"bar": "missed, with an error in a change of 13% (15% among films), against a bar of 10% and 69% for predicting no change", "least_change_taken_as_resolved": "17%"}}}, "atoms_in_the_cell": {"Hf": 12, "O": 57, "Zn": 33}, "density_g_per_cm3": 6.808, "youngs_modulus_gpa": 97.383, "mean_coordination": 4.6, "mean_bond_length_angstrom": 2.017, "formation_energy_ev_per_atom": -2.289, "static_dielectric_constant": 16.033, "refractive_index": 2.041, "bulk_modulus_gpa": 81.555, "shear_modulus_gpa": 37.427, "electronic_dielectric_constant": 4.027, "hse06_gap_between_levels_at_gamma_ev": 3.483, "failures": [], "structure_from_the_learned_potential": {"cubic_cell_side_angstrom": 10.88, "positions_angstrom": {"Hf": [[2.575, 6.887, 10.515], [2.795, 10.687, 2.874], [3.967, 9.448, 8.346], [4.735, 6.08, 7.36], [4.902, 1.725, 8.581], [3.668, 8.534, 5.03], [7.511, 2.717, 1.36], [10.493, 3.054, 6.387], [0.807, 8.64, 7.646], [6.703, 3.083, 6.447], [4.751, 4.639, 0.081], [0.381, 6.538, 4.469]], "O": [[8.294, 0.563, 10.328], [3.074, 5.047, 6.654], [5.337, 2.986, 9.988], [3.724, 1.409, 3.608], [6.35, 5.01, 7.165], [0.658, 0.761, 10.801], [3.273, 3.286, 0.871], [7.094, 7.299, 2.973], [10.258, 9.123, 9.009], [0.711, 2.945, 2.453], [1.695, 2.14, 5.88], [3.764, 8.99, 2.955], [4.026, 5.657, 9.286], [10.015, 7.843, 3.748], [4.68, 6.751, 5.408], [0.208, 7.053, 6.455], [0.078, 10.013, 6.413], [9.178, 5.793, 8.795], [6.845, 1.667, 5.053], [7.608, 10.289, 7.19], [4.531, 0.104, 7.049], [2.006, 10.062, 8.84], [1.405, 8.201, 0.671], [2.596, 10.348, 4.932], [0.747, 10.831, 2.978], [3.539, 5.924, 1.087], [5.542, 9.339, 4.861], [8.347, 3.427, 10.572], [7.361, 8.413, 9.396], [2.221, 7.16, 4.4], [1.423, 6.988, 8.815], [10.172, 1.606, 8.024], [2.789, 1.948, 8.853], [5.246, 10.798, 9.505], [6.364, 5.976, 0.171], [8.247, 10.022, 3.724], [8.082, 7.305, 6.157], [6.27, 1.142, 1.563], [2.814, 8.492, 6.924], [0.434, 5.685, 2.602], [3.077, 4.179, 3.495], [1.087, 5.373, 0.01], [9.15, 6.757, 0.439], [6.29, 9.212, 1.131], [4.659, 2.722, 6.759], [0.127, 4.465, 4.973], [8.649, 3.8, 6.478], [8.939, 1.527, 2.22], [5.819, 3.933, 1.849], [5.266, 7.992, 7.759], [8.281, 4.183, 2.597], [3.958, 8.402, 10.131], [0.685, 4.052, 7.855], [6.938, 2.009, 8.034], [9.35, 9.511, 1.214], [3.203, 0.168, 0.868], [9.947, 1.432, 5.263]], "Zn": [[0.049, 6.859, 1.126], [5.852, 7.848, 10.546], [5.147, 10.776, 0.606], [9.915, 10.372, 10.452], [7.786, 10.69, 1.637], [1.954, 4.583, 1.716], [3.618, 1.158, 5.6], [7.229, 10.367, 9.182], [6.289, 10.792, 5.806], [8.371, 5.684, 7.029], [0.771, 0.314, 5.083], [10.121, 4.143, 2.84], [8.434, 1.047, 4.105], [8.102, 8.005, 1.446], [1.646, 3.108, 4.161], [8.094, 5.326, 10.405], [0.022, 5.126, 9.382], [10.114, 9.598, 3.012], [1.441, 5.813, 7.25], [1.824, 9.889, 10.841], [9.157, 7.66, 9.527], [10.834, 1.352, 1.723], [2.499, 1.85, 10.869], [4.317, 2.903, 2.584], [6.88, 5.536, 2.372], [1.003, 0.959, 8.729], [2.602, 3.274, 7.352], [5.768, 8.799, 2.98], [7.166, 8.347, 7.389], [8.611, 2.108, 9.185], [8.153, 8.152, 4.483], [9.367, 0.059, 6.894], [3.476, 5.552, 4.609]]}}, "structure_relaxed_by_dft": {"cubic_cell_side_angstrom": 10.832, "positions_angstrom": {"Hf": [[2.569, 6.838, 10.473], [2.761, 10.61, 2.874], [3.949, 9.438, 8.323], [4.706, 6.066, 7.316], [4.929, 1.744, 8.585], [3.643, 8.471, 5.032], [7.445, 2.634, 1.159], [10.476, 3.04, 6.35], [0.785, 8.606, 7.619], [6.667, 3.106, 6.395], [4.749, 4.6, 0.088], [0.35, 6.5, 4.458]], "O": [[8.178, 0.709, 10.32], [3.039, 5.055, 6.617], [5.516, 2.912, 10.066], [3.688, 1.381, 3.611], [6.335, 5.015, 7.148], [0.626, 0.781, 10.739], [3.296, 3.253, 0.848], [7.051, 7.232, 2.963], [10.225, 9.162, 9.003], [0.737, 2.902, 2.435], [1.703, 2.126, 5.874], [3.705, 8.895, 2.947], [4.004, 5.597, 9.243], [9.921, 7.783, 3.698], [4.695, 6.708, 5.362], [0.163, 7.019, 6.434], [0.045, 9.925, 6.339], [9.154, 5.816, 8.741], [6.787, 1.697, 4.996], [7.564, 10.264, 7.167], [4.541, 0.132, 7.037], [1.994, 10.046, 8.79], [1.404, 8.152, 0.68], [2.577, 10.275, 4.932], [0.728, 10.768, 2.961], [3.56, 5.897, 1.099], [5.516, 9.276, 4.828], [8.474, 3.468, 10.46], [7.348, 8.423, 9.378], [2.196, 7.113, 4.406], [1.39, 6.974, 8.799], [10.155, 1.577, 7.954], [2.831, 1.962, 8.86], [5.212, 10.76, 9.486], [6.343, 5.959, 0.155], [8.2, 10.026, 3.757], [8.036, 7.286, 6.123], [6.169, 1.117, 1.622], [2.788, 8.442, 6.917], [0.466, 5.637, 2.599], [3.131, 4.117, 3.468], [1.11, 5.314, 0.016], [9.123, 6.733, 0.441], [6.242, 9.148, 1.143], [4.636, 2.751, 6.769], [0.155, 4.44, 4.95], [8.623, 3.78, 6.435], [8.853, 1.505, 2.149], [5.829, 3.892, 1.812], [5.235, 7.973, 7.721], [8.256, 4.085, 2.452], [3.936, 8.362, 10.082], [0.688, 4.008, 7.854], [6.928, 2.011, 7.965], [9.255, 9.505, 1.221], [3.137, 0.144, 0.879], [9.916, 1.432, 5.217]], "Zn": [[0.057, 6.818, 1.14], [5.822, 7.816, 10.485], [5.077, 10.704, 0.632], [9.774, 10.408, 10.428], [7.657, 10.601, 1.788], [1.993, 4.553, 1.726], [3.611, 1.158, 5.603], [7.203, 10.373, 9.166], [6.288, 10.746, 5.727], [8.37, 5.669, 6.978], [0.776, 0.312, 5.068], [10.082, 4.107, 2.742], [8.393, 1.162, 4.046], [8.062, 7.963, 1.444], [1.684, 3.067, 4.131], [8.056, 5.325, 10.328], [10.811, 5.044, 9.387], [10.053, 9.556, 3.013], [1.397, 5.783, 7.245], [1.734, 9.845, 10.781], [9.155, 7.662, 9.5], [10.746, 1.337, 1.715], [2.426, 1.839, 0.028], [4.37, 2.814, 2.554], [6.906, 5.47, 2.347], [1.031, 0.981, 8.669], [2.627, 3.286, 7.353], [5.662, 8.638, 2.95], [7.143, 8.326, 7.373], [8.624, 2.168, 9.067], [8.067, 8.15, 4.469], [9.311, 0.061, 6.813], [3.452, 5.518, 4.573]]}}, "run_times": ["melt and quench on the learned potential PET-MAD-S 1.6 (99 atoms): 2,314 s on 16 vCPUs (AMD EPYC).", "r²SCAN response to a field in our DFT code, 4 runs (97 to 102 atoms): 28 to 47 s each on one H100."]}